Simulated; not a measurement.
{"formula": "Na6Mg2(CO3)4(SO4)", "space_group": "Fd-3", "property": "band gap", "method": {"name": "HSE06, without phonons or spin–orbit coupling, but for the values that name the coupling", "program": "dft"}, "caution": "The crystal's structure or ground state is in some doubt; see the notes after the results.", "structure": {"origin_choice": 2, "cell": {"a": 13.843}, "sites": [["Na", "48f", 0.4074, 0.125, 0.125], ["Mg", "16c", 0, 0, 0], ["C", "32e", 0.218, 0.218, 0.218], ["S", "8b", 0.625, 0.625, 0.625], ["O", "32e", 0.437, 0.437, 0.437], ["O", "96g", 0.0172, 0.1031, 0.2759]], "relaxed_in": "r²SCAN", "starting_structure": "a measured one from the Crystallography Open Database"}, "values": {"band_gap_eV": 6.58, "gap_type": "direct", "valence_top_at": "Γ", "conduction_bottom_at": "Γ", "least_direct_gap_eV": 6.58, "band_gap_with_spin_orbit_eV": 6.58}, "ground_state": {"method": "r²SCAN", "program": "dft", "energy_above_hull_meV_per_atom": 0, "band_gap_eV": 5.29, "magnetic_order": "none"}, "notes_on_the_results": {"notes": ["Spin–orbit coupling doesn't change the gap in r²SCAN on this structure, and so is taken not to change HSE06's.", "The remaining notes are on the crystal's structure and ground state.", "Learned potentials relaxed some other structures of this formula and put them higher, and DFT didn't calculate them, so one may still be lower."], "on_the_method": {"known_error": "In our tests on 19 crystals other than halides to which it gave over 6 eV, HSE06 missed the measured gap, mostly an edge of absorption, by 0.65 eV on average, and was usually too narrow."}}, "run_times": {"this_property": ["HSE06 single point (58 atoms, 2×2×2 k-mesh): 17 s on 16 vCPUs (AMD EPYC).", "r²SCAN+SOC single point with band energies (58 atoms, 16 k-points, with a search for the band edges over many further k-points): 24 s on 16 vCPUs (AMD EPYC).", "Together these used 11 vCPU-minutes.", "Of these, the runs added for a study of the band edges with spin–orbit coupling (methods run: r²SCAN+SOC) used 6.4 vCPU-minutes.", "A calculation may also rest on runs that weren't added for it."]}}